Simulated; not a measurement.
{"formula": "Sc3Ni3Zn", "space_group": "Cmcm", "property": "orbital make-up of the electronic states", "method": {"name": "r²SCAN, with Löwdin's projections of the states", "program": "our DFT code", "known_error": "In our tests on 61 crystals, our DFT code and VASP agreed within 0.05 eV on a centre and 1 point on a share nine times in ten, but another choice of orbitals often changes a share by 10 to 60% of itself, and typically moves a centre by 0.1 eV, or by 0.3 for an early metal's d and 0.7 for a metal's p."}, "notes": ["Our DFT code projects the states on free atoms' orbitals, made orthogonal by Löwdin's method, and our own script averages over energy, so counts and shares are approximate.", "A shell's centre is the mean energy of the middle 80% of its filled states, over all its element's atoms, and its marks are the means around their 10% and 90% points. Its count includes its share of the bonds, so a formally empty shell has one too.", "In our tests against measurement (in arXiv:1505.05245 and arXiv:2007.11150), r²SCAN put the d states of Zn and Cd 1.6 to 3.2 eV too high.", "Energies are from the Fermi level, and states are counted down to −12 eV, or −17 for Sc 3d and Zn 3d. A shell may have gaps between its marks, so its centre is a mean and needn't be a level. Weight in a distant band can pull a mark far out, and the centre too.", "Densities of states are of both spins, and are converged to about 5%, except beside narrow peaks and in dips. Those at the Fermi level are averaged over about 0.1 eV, so beside a steep edge they take in its tail.", "The rest of the states lies in shells that aren't named, such as most elements' outer s, or in no orbital, as between the atoms. Most metals' empty p shells aren't projected on, so their neighbours' counts and shares take in part of that weight.", "The d shell of Sc is wide enough to take in part of the neighbours' states, so its weight in the filled states and at the Fermi level can be too high."], "structure": {"cell": {"a": 4.033, "b": 9.132, "c": 12.127}, "sites": [["Sc", "4c", 0, 0.0191, 0.25], ["Sc", "8f", 0, 0.301, 0.1047], ["Ni", "4c", 0, 0.7347, 0.25], ["Ni", "8f", 0, 0.4102, 0.592], ["Zn", "4a", 0, 0, 0]], "relaxed_in": "r²SCAN", "starting_structure": "a calculated one from the Alexandria database"}, "values": {"filled_shells": {"Sc 3d": {"electrons_per_atom": 1.9, "centre_eV": -1.99, "lower_mark_eV": -4.1, "upper_mark_eV": -0.3}, "Ni 3d": {"electrons_per_atom": 8.9, "centre_eV": -2.21, "lower_mark_eV": -3.1, "upper_mark_eV": -1.2}, "Zn 3d": {"electrons_per_atom": 9.9, "centre_eV": -7.35, "lower_mark_eV": -7.5, "upper_mark_eV": -7.2}}, "states_at_the_fermi_level_per_eV_per_atom": 0.56, "mean_states_per_eV_per_atom_in_ranges_from_the_fermi_level": {"−1.5 to 0 eV": 0.74, "−0.3 to 0 eV": 0.63, "0 to 0.3 eV": 0.56, "0 to 1.5 eV": 0.94}, "shares_at_the_fermi_level_percent": {"Sc 3d": 51, "Ni 3d": 20, "the rest": 29}, "states_at_the_fermi_level_per_eV_per_atom_of_its_element": {"Sc 3d": 0.67, "Ni 3d": 0.27, "Zn 3d": 0.011}}, "ground_state": {"method": "r²SCAN", "program": "our DFT code", "energy_above_hull_meV_per_atom": 23, "magnetic_order": "none"}, "notes_on_the_results": {"notes": ["Within 1.5 eV of the Fermi level the density of states, per eV and atom and averaged over about 0.1 eV, is highest (1.25) at the lower end of that range. Within 1.5 eV of the Fermi level it is lowest (0.56) at +0.05 eV."]}, "run_times": {"this_property": ["Our DFT code, r²SCAN single point with density of states (14 atoms, 300 k-points, 1,944-point k-mesh for the density of states): 57 s on 16 vCPUs (AMD EPYC)."]}}